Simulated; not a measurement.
{"formula": "InAl4Sb5", "space_group": "Imm2", "property": "Seebeck coefficient against doping and temperature", "of": {"carriers": "electrons"}, "method": {"name": "Boltzmann equation at a constant relaxation time, on HSE06's bands with spin–orbit coupling, as our own script fitted them to its levels and r²SCAN's", "program": "The DFT code and BoltzTraP2 26.3.1"}, "notes": ["BoltzTraP2 interpolated the bands from 498 k-points that symmetry leaves distinct, and misses further points near the edges by about 1 meV.", "Each mass is that of one parabolic band with as many electrons and the same conductivity or Seebeck coefficient.", "The values without an axis are for grains of all orientations side by side.", "While one sign of carrier conducts, the coefficient depends on how the relaxation time changes with energy, and not on its length. The second set of values has scattering in proportion to the density of states, which in doped crystals missed measurements by more, nearly always falling short, and sometimes had the wrong sign.", "The highest power factor is sought among the dopings of 10¹⁷ to 10²¹ per cm³ that give the coefficient the carriers' own sign, and leave the Fermi level within 0.5 eV of the gap.", "Doping only moves the Fermi level in the static crystal's bands, which is crude at 10²¹ per cm³. Phonon drag and polarons are left out, and whether the crystal can be so doped or so heated isn't calculated.", "The remaining notes are on the crystal's structure and ground state.", "The gap in r²SCAN+rVV10 is typically 20 to 30% too narrow, by our tests.", "With spin–orbit coupling a gap in r²SCAN+rVV10 is usually too narrow, so it needn't be nearer the real one than the gap without."], "caution": "Some of these results are doubtful; see the notes after them.", "structure": {"cell": {"a": 4.401, "b": 22.021, "c": 6.23}, "sites": [["In", "2a", 0, 0, 0], ["Al", "4d", 0, 0.2021, 0.0005], ["Al", "4d", 0, 0.3975, 0.9989], ["Sb", "2b", 0, 0.5, 0.2244], ["Sb", "4d", 0, 0.1053, 0.2564], ["Sb", "4d", 0, 0.3, 0.2548]], "relaxed_in": "r²SCAN+rVV10", "starting_structure": "a calculated one, made by putting other elements into a structure from the Materials Project or the Crystallography Open Database and relaxing it with the learned potential PET-OMat"}, "values": {"net_doping_per_cm3": [1e+18, 1e+19, 1e+20, 1e+21], "seebeck_coefficient_microvolt_per_K": {"300 K": [-518, -326, -158, -53], "600 K": [-632, -435, -245, -98], "900 K": [-694, -496, -302, -131]}, "seebeck_coefficient_with_scattering_by_density_of_states_microvolt_per_K": {"300 K": [-393, -211, -92, -25], "600 K": [-534, -339, -165, -58], "900 K": [-609, -412, -225, -86]}, "seebeck_coefficient_by_axis_microvolt_per_K": {"a": {"300 K": [-525, -332, -158, -60], "600 K": [-637, -440, -250, -108], "900 K": [-702, -505, -311, -143]}, "b": {"300 K": [-532, -338, -160, -48], "600 K": [-633, -435, -244, -92], "900 K": [-689, -492, -297, -124]}, "c": {"300 K": [-501, -312, -154, -50], "600 K": [-626, -429, -242, -92], "900 K": [-687, -489, -295, -123]}}, "conductivity_over_relaxation_time_1e18_per_ohm_m_s": {"300 K": [0.09, 0.9, 9.0, 72], "600 K": [0.084, 0.84, 8.3, 71], "900 K": [0.078, 0.78, 7.6, 69]}, "conductivity_over_relaxation_time_by_axis_1e18_per_ohm_m_s": {"a": {"300 K": [0.093, 0.93, 9.7, 79], "600 K": [0.09, 0.9, 8.9, 81], "900 K": [0.086, 0.86, 8.5, 81]}, "b": {"300 K": [0.076, 0.77, 8.2, 63], "600 K": [0.075, 0.75, 7.4, 62], "900 K": [0.069, 0.69, 6.7, 59]}, "c": {"300 K": [0.1, 0.99, 9.2, 73], "600 K": [0.087, 0.87, 8.4, 71], "900 K": [0.079, 0.78, 7.7, 67]}}, "undoped_seebeck_coefficient_microvolt_per_K": {"900 K": -168}, "undoped_seebeck_coefficient_with_scattering_by_density_of_states_microvolt_per_K": {"900 K": 411}, "undoped_seebeck_coefficient_by_axis_microvolt_per_K": {"a": {"900 K": -35}, "b": {"900 K": -341}, "c": {"900 K": -204}}, "undoped_conductivity_over_relaxation_time_1e18_per_ohm_m_s": {"900 K": 0.0015}, "undoped_conductivity_over_relaxation_time_by_axis_1e18_per_ohm_m_s": {"a": {"900 K": 0.0019}, "b": {"900 K": 0.0012}, "c": {"900 K": 0.0015}}, "undoped_carriers_of_each_sign_per_cm3": {"900 K": 1.1e+16}, "fermi_level_above_the_conduction_band_bottom_eV": {"300 K": [-0.07, -0.01, 0.07, 0.24], "600 K": [-0.22, -0.1, 0.03, 0.23], "900 K": [-0.4, -0.22, -0.04, 0.21]}, "conductivity_mass_in_electron_masses": {"300 K": [0.31, 0.31, 0.31, 0.39], "600 K": [0.33, 0.33, 0.34, 0.4], "900 K": [0.36, 0.36, 0.37, 0.41]}, "seebeck_mass_in_electron_masses": {"300 K": [1.2, 1.3, 1.4, 1.8], "600 K": [1.5, 1.5, 1.5, 1.8], "900 K": [1.6, 1.6, 1.6, 1.7]}, "highest_power_factor_over_relaxation_time_1e10_W_per_m_K2_s": {"300 K": 23, "600 K": 69, "900 K": 120}, "doping_at_that_power_factor_per_cm3": {"300 K": 2e+20, "600 K": 7e+20, "900 K": 8e+20}, "seebeck_coefficient_at_that_power_factor_microvolt_per_K": {"300 K": -130, "600 K": -115, "900 K": -144}, "gap_of_these_bands_eV": 1.41}, "ground_state": {"method": "r²SCAN+rVV10", "program": "dft", "energy_above_hull_meV_per_atom": 3, "magnetic_order": "none"}, "notes_on_the_results": {"notes": ["The bands are r²SCAN's, corrected by a fit to HSE06's own levels at 38 k-points. Near the edges the fit misses a point that is left out of it by about 8 meV, on average.", "The bands have a gap of 1.41 eV, against a gap of 1.16 eV in r²SCAN with spin–orbit coupling.", "Within 0.3 eV of their bottom, the conduction bands have minima at a point near k = (0.42, 0.01, 0) (2 valleys), at a point near k = (0, 0.99, 0.15) (2 valleys, 0.03 eV higher), at the zone-boundary point k = (0.5, 0, 0.5) (2 valleys, 0.05 eV higher), at the zone-boundary point k = (0, 0.5, 0.5) (one valley, with one spin, 0.06 eV higher) and further off at other points. Here k is in the reciprocal axes of the conventional cell. Near the conduction band's bottom the fit misses one of HSE06's own levels by 32 meV, so a valley there may be only the fit's, and the electrons' masses and coefficients may be well off. Valleys with a barrier of under 15 meV between them count as one. Where the coupling parts the spins, a valley that is named for a point may lie beside it.", "The undoped values hang on the gap, and the coefficient above all on the assumption that electrons and holes have the same relaxation time. At 900 K the two sets disagree even in its sign, so the bands alone don't settle it. At 900 K they hold only for a perfect crystal, since a real one's defects can outnumber so few carriers. At 300 and 600 K the gap is too wide for the sums to give them."], "on_the_method": {"known_error": "In our only tests with gaps over 1 eV in r²SCAN, on three oxides and TiCoSb, whose gaps reach 2.2 eV, it fell short of all 14 measured coefficients, typically by a third."}}, "run_times": {"this_property": ["r²SCAN single point, 2 runs (10 atoms): 10 s (25 k-points) and 25 s (120 k-points) on 4 vCPUs (Intel Xeon).", "r²SCAN single point with band energies, 4 runs (10 atoms, 25 k-points): from 6 s (bands at 7 k-points) to 62 s (bands at 63 k-points) on 4 vCPUs, summing to 1.7 min.", "r²SCAN+SOC single point with band energies, 9 runs (10 atoms, 25 k-points): from 8 s (bands at 6 k-points) to 69 s (bands at 133 k-points) on 16 vCPUs, summing to 5.0 min.", "Gaussian-process model of a hybrid's correction to the bands, 3 runs: 3 s each on 4 vCPUs (AMD EPYC), summing to 9 s.", "HSE06+SOC single point with band energies, 2 runs (10 atoms, 15 k-points, light settings): 3.8 min (bands at 14 k-points) and 5.3 min (bands at 18 k-points) on 16 vCPUs (AMD EPYC).", "BoltzTraP2, band interpolation and Boltzmann transport (10 atoms, 22 bands, 498 irreducible k-points): 15 s on 4 vCPUs (AMD EPYC).", "BoltzTraP2, band interpolation and search for valleys (10 atoms, 22 bands, 498 irreducible k-points): 12 s on 4 vCPUs (AMD EPYC).", "Together these used 3.9 vCPU-hours."]}}